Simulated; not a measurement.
{"formula": "BaPr2Ti3O10", "space_group": "Cmcm", "property": "refractive index and optical absorption", "method": {"name": "r²SCAN by independent particles, moved to HSE06's gap, without excitons, local fields, phonons or spin–orbit coupling", "program": "our DFT code"}, "notes": ["The 4f electrons of Pr are held in the core, so every transition from or to them is missing, and the real crystal can absorb light below these onsets.", "The onsets share the error of HSE06's gap. In our tests on 25 oxides of early transition metals to which it gave 2 to 4 eV, HSE06 missed the measured gap, mostly an edge of absorption, by 0.4 eV on average, and was usually too wide.", "Coordinates of k are in the reciprocal axes of the conventional cell.", "The remaining notes are on the crystal's structure and ground state.", "Pr is calculated as trivalent, with its 4f electrons held in the core, so their moment and levels are left out. Its PAW file is pslibrary's, regenerated with an added f projector that was set by agreement with VASP.", "Pr's filled 4f level can really lie above the anions' bands, and narrow the gap greatly.", "The gap in r²SCAN is usually too narrow, unless a real 4f level lies inside it."], "values": {"refractive_index_at_long_wavelengths": 2.15, "electronic_permittivity": 4.63, "refractive_index_at_589_nm": 2.21, "refractive_index_at_589_nm_by_polarisation": {"along a": 2.2, "along b": 2.23, "along c": 2.22}, "birefringence_at_long_wavelengths": 0.032, "birefringence_at_589_nm": 0.03, "abbe_number": 26, "onset_of_direct_absorption_at_1_per_μm_eV": 4.23, "onset_above_band_gap_eV": 0.71, "onset_of_direct_absorption_at_10_per_μm_eV": 4.85, "direct_absorption_at_589_nm_per_μm": 0, "efficiency_of_an_ideal_solar_cell_0.5_μm_thick_by_direct_absorption_percent": 0.1}, "structure": {"cell": {"a": 3.906, "b": 28.292, "c": 7.654}, "sites": [["Ba", "4c", 0, 0.2583, 0.25], ["Pr", "4c", 0, 0.4271, 0.25], ["Pr", "4c", 0, 0.5799, 0.25], ["Ti", "4a", 0, 0, 0], ["Ti", "8f", 0, 0.1468, 0.505], ["O", "4b", 0, 0.5, 0], ["O", "4c", 0, 0.1456, 0.25], ["O", "4c", 0, 0.8759, 0.25], ["O", "4c", 0, 0.9852, 0.25], ["O", "8f", 0, 0.0668, 0.0459], ["O", "8f", 0, 0.2077, 0.5443], ["O", "8f", 0, 0.3679, 0.0072]], "relaxed_in": "r²SCAN", "starting_structure": "a calculated one from the Materials Project"}, "ground_state": {"method": "r²SCAN", "program": "our DFT code", "energy_above_hull_meV_per_atom": 4, "magnetic_order_without_4f_moments": "none"}, "notes_on_the_results": {"notes": ["Every transition is moved up by 1.09 eV, which makes the least direct gap 3.68 eV, as in HSE06. The band gap in HSE06 is 3.52 eV, and without phonons nothing is absorbed between the two.", "The transition across r²SCAN's least direct gap, at the zone-boundary point k = (0, 1, 0), is weak: its Kane energy 2|p|²/m is 0.05 eV, as a mean over polarisations (0.16 along a, 0.00 along b and 0.00 along c). The first transition at that point whose mean Kane energy is 1 eV or more lies 0.88 eV higher.", "Direct absorption that is under 1 per μm, but can still matter in a thick piece, begins at the least direct gap of 3.68 eV.", "Some polarisation reaches 1 per μm at 4.10 eV, and at 4.89 eV all of them do, a spread of 0.79 eV. By axis, it is first reached at 4.10 eV along a, 4.89 eV along b and 4.19 eV along c. In between, the strongest absorption falls back to 1.2 per μm, at 4.18 eV.", "Up to 11 eV, the mean ε₂, smoothed, has peaks of 5.8 at 6.2 eV and 5.8 at 8.7 eV."], "on_the_method": {"known_error": "We have no test with 4f electrons held in the core, and in our tests on 54 other crystals with direct gaps over 1.2 eV, it missed the refractive index measured below the gap by 3% on average."}}, "run_times": {"this_property": ["Our DFT code, HSE06 single point with band energies (32 atoms, 36 k-points, bands at 5 k-points): 6.6 min on 16 vCPUs (AMD EPYC).", "Our DFT code, r²SCAN single point with independent-particle optics (32 atoms, 60 k-points, 153 empty bands): 17 min on 4 vCPUs (AMD EPYC).", "Our DFT code, r²SCAN single point with independent-particle optics (32 atoms, 60 k-points, 1 k-point for the optics, 110 empty bands): 25 s on 16 vCPUs (AMD EPYC).", "Together these used 3.0 vCPU-hours."]}}